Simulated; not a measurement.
{"formula": "CeNpAsO", "space_group": "P2_1", "property": "relaxed structure and formation energy", "method": {"name": "r²SCAN+rVV10", "program": "dft", "known_error": "On compounds of Pa to Cm in our tests, with or without rVV10, it missed over 50 measured formation enthalpies by 0.07 to 0.08 eV per atom and 147 volumes by 2.2% on average."}, "notes": ["A learned potential took the relaxation's first steps, and DFT finished it. No distortion of lower symmetry was looked for, except any that an order of spins or orbitals brings, so the crystal may be unstable against one.", "The hull is built from a list of measured and predicted phases of these elements, in the same method. Most of those were relaxed by a learned potential and then loosely by DFT, which in a few left the potential's cell as it was.", "In our tests the cohesive energies of Th to Cm missed by up to 1 eV per atom.", "The states at the Fermi level are averaged over about 0.1 eV.", "The crystal's relaxation began in space group Pmc2_1 with 8 atoms in the primitive cell, and didn't keep that symmetry.", "Our list of phases has no other structure of this formula, so none was compared.", "r²SCAN leaves the 4f electron of trivalent Ce at the Fermi level, which can make an insulator a metal. A partly filled 4f shell has several states in r²SCAN, and a calculation can end in one that is up to 0.1 eV per atom above the lowest.", "A partly filled 5f shell has several states in r²SCAN, and a calculation can end in one that is up to 0.1 eV per atom above the lowest, with another gap and another ranking of the magnetic orders. In our tests, r²SCAN's volumes for metals with moments on uranium, plutonium or americium ran from 6% too small to 15% too large. An order of the 5f electrons can distort a crystal far more here than it really does: in our tests it strained a cubic one by 3.5%.", "The moments on neptunium are the spins alone, without the orbital moment, which opposes the spin and is usually as large or larger. The real moments on neptunium, and their order, may be quite different, and in many such metals they vanish.", "Neptunium has no stable isotope, so this crystal is radioactive.", "DFT can miss strong correlation in the 5f bands of neptunium, so the real states at the Fermi level may be quite different.", "r²SCAN+rVV10 can give a metal moments that are too large, or that the real one lacks, and can choose the wrong order.", "The moment on Ce is the spin alone, without the orbital moment, which opposes the spin and is usually larger."], "caution": "Some of these results are doubtful; see the notes after them.", "structure": {"cell": {"a": 4.064, "b": 6.104, "c": 7.974, "beta": 104.26}, "sites": [["Ce", "2a", 0.1725, 0, 0.3385], ["Np", "2a", 0.435, 0.934, 0.8873], ["As", "2a", 0.1887, 0.5001, 0.3703], ["O", "2a", 0.4174, 0.575, 0.8364]], "relaxed_in": "r²SCAN+rVV10", "before_relaxation": {"source": "a calculated one from the Open Quantum Materials Database", "space_group": "Pmc2_1", "cell": {"a": 4.376, "b": 8.002, "c": 6.174}, "sites": [["Ce", "2a", 0, 0.1994, 0], ["Np", "2b", 0.5, 0.3903, 0.4328], ["As", "2a", 0, 0.1674, 0.5032], ["O", "2b", 0.5, 0.332, 0.0681]]}}, "values": {"formation_energy_eV_per_atom": -2.11, "energy_above_hull_meV_per_atom": 163, "cohesive_energy_eV_per_atom": 5.9, "band_gap_eV": 0.0, "states_at_fermi_level_per_eV_per_atom": 0.67, "unenhanced_sommerfeld_coefficient_mJ_per_K2_per_mol_of_atoms": 1.57, "density_g_per_cm3": 8.11, "volume_Å3_per_atom": 23.96, "magnetic_order": "ferromagnetic", "kind_of_order_is_decided_in_this_method": false, "net_moment_μB_per_formula_unit": 5.89, "formation_energy_with_spin_orbit_eV_per_atom": -2.077, "band_gap_with_spin_orbit_eV": 0.0, "states_at_fermi_level_with_spin_orbit_per_eV_per_atom": 0.76, "dimensions_of_bonding": 3, "is_polar": true, "nearest_neighbours_Å": {"Np–O": 2.23, "Ce–O": 2.47, "Np–As": 2.87}, "neighbours": {"Ce": "2 O at 2.47 and 2.50 Å (110° apart) and 4 As (1 at 3.03, 1 at 3.04 and 2 at 3.06 Å) [CeO₂As₄ octahedron, angles 81 to 110°]", "Np": "2 O at 2.23 and 2.30 Å (122° apart), 2 As at 2.87 Å and 2 Np at 3.52 Å [NpO₂As₂, with angles of 90 to 127°]", "As": "2 Np at 2.87 Å and 4 Ce (1 at 3.03, 1 at 3.04 and 2 at 3.06 Å)", "O": "2 Np at 2.23 and 2.30 Å and 2 Ce at 2.47 and 2.50 Å"}, "shortest_distances_of_other_pairs_Å": {"Ce–Np": 3.76}, "lowest_mixture_of_other_formulas": [{"formula": "Ce2O3", "space_group": "Ia-3", "share_of_atoms": 0.417, "formation_energy_eV_per_atom": -3.666, "structure_is_from": "the Materials Project"}, {"formula": "CeNp4As5", "space_group": "C2/m", "share_of_atoms": 0.395, "formation_energy_eV_per_atom": -1.446, "structure_is_from": "Alexandria"}, {"formula": "Ce5NpAs6", "space_group": "C2/m", "share_of_atoms": 0.105, "formation_energy_eV_per_atom": -1.656, "structure_is_from": "Alexandria"}, {"formula": "Np", "share_of_atoms": 0.083}], "energy_above_that_mixture_meV_per_atom": 163}, "notes_on_the_results": {"notes": ["The values with spin–orbit coupling rest on a further run, with no atom moved and the spins started along c. All the others leave it out. With Pa to Cm we haven't tested the coupling's effect on the formation energy against measurement, and it can differ much between functionals and between programs. The coupling's change in the states at the Fermi level is only rough, above all near a band's edge, since its tetrahedra aren't corrected for the bands' curvature.", "Through its 4 As and 2 O, Ce shares edges with 6 Ce and 3 Np, and corners with 2 Ce (Ce–As–Ce 171°) and 6 Np. Through its 2 As and 2 O, Np shares edges with 3 Ce, and corners with 6 Ce and 4 Np (Np–O/As–Np 90 to 102°).", "The formation energy is relative to fcc Ce, α-Np, grey As and O₂ molecules.", "The magnetic order is undecided, since the lowest states are too close to rank with confidence.", "Relaxing the crystal in its magnetic order failed or led to another order, so its structure is not its own minimum."]}, "run_times": {"relaxation_and_ground_state": ["The learned potential PET-OMat, first guess at the structure, which DFT may not use (8 atoms): 7 s on 4 vCPUs (AMD EPYC).", "r²SCAN+rVV10 single point, 20 runs (spin-polarised): from 89 s (8 atoms, 144 k-points, light settings) to 77 min (16 atoms, 96 k-points, light settings) on 4 vCPUs, summing to 5.2 h.", "r²SCAN+rVV10 single point, 37 runs (spin-polarised): from 48 s (8 atoms, 144 k-points, light settings) to 33 min (16 atoms, 240 k-points) on 16 vCPUs, summing to 4.2 h.", "r²SCAN+rVV10 single point, 2 runs (16 atoms, 240 k-points, spin-polarised): 13 to 28 min each on 32 vCPUs.", "r²SCAN+rVV10 relaxation, with its SCF unconverged, 7 runs (spin-polarised): from 73 s (8 atoms, 200 k-points) to 6.2 min (8 atoms, 420 k-points) on 16 vCPUs, summing to 28 min.", "r²SCAN+rVV10 relaxation, 8 runs (spin-polarised): from 6.8 min (8 atoms, 200 k-points, 9 steps) to 68 min (16 atoms, 48 k-points, 23 steps) on 16 vCPUs, summing to 2.8 h.", "r²SCAN+rVV10 relaxation, 2 runs (16 atoms, 96 k-points, spin-polarised): 16 min (7 steps) and 23 min (4 steps) on 32 vCPUs.", "r²SCAN+rVV10 single point, with its SCF unconverged, 2 runs (16 atoms, 96 k-points, spin-polarised, light settings): 4.3 to 6.2 min each on 16 vCPUs.", "r²SCAN+rVV10 single point, with its SCF unconverged, 3 runs (spin-polarised, light settings): from 27 min (16 atoms, 96 k-points) to 37 min (8 atoms, 192 k-points) on 4 vCPUs (Intel Xeon), summing to 97 min.", "r²SCAN+rVV10 single point with band energies, 3 runs (8 atoms, 480 k-points, spin-polarised): from 7.4 min (bands at 44 k-points) to 23 min (bands at 22 k-points) on 16 vCPUs, summing to 51 min.", "r²SCAN+rVV10 single point with density of states (8 atoms, 112 k-points, 896-point k-mesh for the density of states, spin-polarised): 7.0 min on 16 vCPUs (Intel Xeon).", "r²SCAN+rVV10+SOC single point with density of states, with its SCF unconverged (8 atoms, 112 k-points, 896-point k-mesh for the density of states): 92 min on 16 vCPUs (Intel Xeon).", "r²SCAN+rVV10+SOC single point with density of states (8 atoms, 112 k-points, 896-point k-mesh for the density of states): 51 min on 32 vCPUs (Intel Xeon).", "Together these used 258 vCPU-hours."]}}